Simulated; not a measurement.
{"formula": "C18H16N2O4", "space_group": "P-1", "property": "effective masses", "method": {"name": "r²SCAN+rVV10 without spin–orbit coupling or phonons, as the bare bands' conductivity masses, averaged over each edge's carriers at 300 K", "program": "The DFT code and BoltzTraP2 26.3.1"}, "notes": ["A carrier's mass is the harmonic mean over directions.", "The distance to the next band is the least at one k-point, among the states within 0.1 eV of the edge.", "A density-of-states mass gives the effective density of states at 300 K, and can lie under the conductivity mass where a band isn't parabolic.", "Coordinates of k are in the reciprocal axes of the conventional cell.", "The remaining notes are on the crystal's structure and ground state.", "In a crystal of molecules, the gap in r²SCAN+rVV10 was typically 35 to 45% narrower than by G₀W₀ in our tests."], "caution": "Some of these results are doubtful; see the notes after them.", "values": {"electron_mass_mₑ": 3.8, "electron_masses_by_direction_mₑ": {"at 12° from the normal to the bc plane": 1.8, "at 10° from c": 5.0, "at 4° from the normal to the ac plane": 44}, "electron_density_of_states_mass_mₑ": 6.1, "effective_density_of_conduction_states_at_300_K_per_cm3": 3.8e+20, "conduction_bottom_at": "zone-boundary point k = (0, 0, 0.5)", "distance_to_the_next_conduction_band_eV": 0.14, "hole_mass_mₑ": 8.9, "hole_masses_by_direction_mₑ": {"at 21° from the normal to the bc plane": 5.0, "at 17° from [11−1]": 12, "at 19° from c": 21}, "hole_density_of_states_mass_mₑ": 7.1, "effective_density_of_valence_states_at_300_K_per_cm3": 4.7e+20, "valence_top_at": "zone-boundary point k = (0.5, 0, 0)", "distance_to_the_next_valence_band_eV": 0.03}, "structure": {"cell": {"a": 5.744, "b": 7.745, "c": 8.675, "alpha": 81.66, "beta": 76.45, "gamma": 78.28}, "sites": [["C", "2i", 0.0209, 0.4375, 0.4496], ["C", "2i", 0.0688, 0.1416, 0.7716], ["C", "2i", 0.2346, 0.4034, 0.3227], ["C", "2i", 0.2441, 0.279, 0.2183], ["C", "2i", 0.3206, 0.0964, 0.6809], ["C", "2i", 0.363, 0.5619, 0.8203], ["C", "2i", 0.3768, 0.0207, 0.5438], ["C", "2i", 0.4381, 0.4856, 0.2995], ["C", "2i", 0.4505, 0.2406, 0.1007], ["H", "2i", 0.1104, 0.6493, 0.5379], ["H", "2i", 0.095, 0.2084, 0.2311], ["H", "2i", 0.1184, 0.7434, 0.0362], ["H", "2i", 0.204, 0.4995, 0.8412], ["H", "2i", 0.2332, 0.99, 0.4951], ["H", "2i", 0.4636, 0.127, 0.7295], ["H", "2i", 0.4433, 0.5852, 0.3737], ["H", "2i", 0.4615, 0.1455, 0.018], ["O", "2i", 0.06, 0.2215, 0.898], ["O", "2i", 0.1106, 0.8903, 0.2653], ["N", "2i", 0.355, 0.6833, 0.9178]], "relaxed_in": "r²SCAN+rVV10", "starting_structure": "a measured one from the Crystallography Open Database"}, "ground_state": {"method": "r²SCAN+rVV10", "program": "dft", "energy_above_hull_meV_per_atom": 213, "magnetic_order": "none"}, "notes_on_the_results": {"notes": ["HSE06 puts the conduction bottom at zone-boundary point k = (0, 0.5, 0.5), so the electrons' masses may differ from these.", "The remaining notes are on the crystal's structure and ground state.", "Its volume ends 8% smaller than in the measured structure from which it began. The calculation leaves out thermal and zero-point expansion."], "on_the_method": {"known_error": "We have no test on crystals of molecules or on bands as narrow as its electrons' and holes', whose masses depend strongly on the functional, and whose real carriers often hop as small polarons."}}, "run_times": {"this_property": ["r²SCAN+rVV10 single point with band energies, 6 runs (40 atoms, 32 k-points): from 6 s (bands at 1 k-point) to 55 s (bands at 320 k-points) on 16 vCPUs, summing to 1.9 min.", "BoltzTraP2, band interpolation and Boltzmann transport (40 atoms, 6 bands, 491 irreducible k-points): 6 s on 4 vCPUs (AMD EPYC).", "Together these used 31 vCPU-minutes."]}}